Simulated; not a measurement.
{"formula": "PbMoO4", "space_group": "I4_1/a", "property": "Seebeck coefficient against doping and temperature", "of": {"carriers": "holes"}, "method": {"name": "Boltzmann equation at a constant relaxation time, on HSE06's bands with spin–orbit coupling, as our own script fitted them to its levels and r²SCAN's", "program": "The DFT code and BoltzTraP2 26.3.1", "known_error": "In our only tests with gaps over 1 eV in r²SCAN, on three oxides and TiCoSb, whose gaps reach 2.2 eV, it fell short of all 14 measured coefficients, typically by a third."}, "notes": ["BoltzTraP2 interpolated the bands from 420 k-points that symmetry leaves distinct, and misses further points near the edges by about 1 meV.", "Each mass is that of one parabolic band with as many holes and the same conductivity or Seebeck coefficient.", "The values without an axis are for grains of all orientations side by side.", "While one sign of carrier conducts, the coefficient depends on how the relaxation time changes with energy, and not on its length. The second set of values has scattering in proportion to the density of states, which in doped crystals missed measurements by more, nearly always falling short, and sometimes had the wrong sign.", "Doping only moves the Fermi level in the static crystal's bands, which is crude at 10²¹ per cm³. Phonon drag and polarons are left out, and whether the crystal can be so doped or so heated isn't calculated.", "The remaining notes are on the crystal's structure and ground state.", "The gap in r²SCAN is typically 20 to 30% too narrow, by our tests.", "With spin–orbit coupling a gap in r²SCAN is usually too narrow, so it needn't be nearer the real one than the gap without."], "caution": "Some of these results are doubtful; see the notes after them.", "structure": {"origin_choice": 2, "cell": {"a": 5.455, "c": 12.065}, "sites": [["Pb", "4a", 0, 0.25, 0.125], ["Mo", "4b", 0, 0.25, 0.625], ["O", "16f", 0.1385, 0.0166, 0.7063]], "relaxed_in": "r²SCAN", "starting_structure": "a measured one from the Crystallography Open Database"}, "values": {"net_doping_per_cm3": [1e+18, 1e+19, 1e+20, 1e+21], "seebeck_coefficient_microvolt_per_K": {"300 K": [676, 478, 284, 114], "600 K": [755, 557, 359, 166], "900 K": [789, 591, 392, 195]}, "seebeck_coefficient_with_scattering_by_density_of_states_microvolt_per_K": {"300 K": [612, 415, 225, 87], "600 K": [730, 532, 337, 168], "900 K": [792, 594, 397, 212]}, "seebeck_coefficient_by_axis_microvolt_per_K": {"a": {"300 K": [679, 481, 287, 117], "600 K": [759, 561, 363, 170], "900 K": [792, 594, 396, 198]}, "c": {"300 K": [659, 461, 267, 95], "600 K": [732, 534, 336, 144], "900 K": [765, 566, 368, 170]}}, "conductivity_over_relaxation_time_1e18_per_ohm_m_s": {"300 K": [0.021, 0.21, 2.0, 19], "600 K": [0.018, 0.18, 1.8, 17], "900 K": [0.017, 0.17, 1.7, 16]}, "conductivity_over_relaxation_time_by_axis_1e18_per_ohm_m_s": {"a": {"300 K": [0.026, 0.26, 2.6, 24], "600 K": [0.024, 0.24, 2.4, 23], "900 K": [0.022, 0.22, 2.2, 22]}, "c": {"300 K": [0.0099, 0.099, 0.97, 7.7], "600 K": [0.0075, 0.075, 0.74, 6.4], "900 K": [0.0062, 0.062, 0.61, 5.5]}}, "fermi_level_below_the_valence_band_top_eV": {"300 K": [-0.14, -0.08, -0.01, 0.08], "600 K": [-0.33, -0.21, -0.09, 0.05], "900 K": [-0.54, -0.37, -0.18, 0.02]}, "conductivity_mass_in_electron_masses": {"300 K": [1.4, 1.4, 1.4, 1.5], "600 K": [1.5, 1.5, 1.5, 1.6], "900 K": [1.7, 1.7, 1.7, 1.7]}, "seebeck_mass_in_electron_masses": {"300 K": [4.1, 4.1, 4.2, 4.2], "600 K": [3.8, 3.8, 3.8, 3.6], "900 K": [3.3, 3.3, 3.3, 3.1]}, "highest_power_factor_over_relaxation_time_1e10_W_per_m_K2_s": {"300 K": 26, "600 K": 48, "900 K": 61}, "doping_at_that_power_factor_per_cm3": {"300 K": 6e+20, "600 K": 9e+20, "900 K": 1e+21}, "seebeck_coefficient_at_that_power_factor_microvolt_per_K": {"300 K": 144, "600 K": 173, "900 K": 195}, "gap_of_these_bands_eV": 3.59}, "ground_state": {"method": "r²SCAN", "program": "dft", "energy_above_hull_meV_per_atom": 0, "magnetic_order": "none"}, "notes_on_the_results": {"notes": ["The bands are r²SCAN's, corrected by a fit to HSE06's own levels at 36 k-points. Near the edges the fit misses a point that is left out of it by about 1 meV, on average.", "The bands have a gap of 3.59 eV, against a gap of 2.87 eV in r²SCAN with spin–orbit coupling.", "Within 0.3 eV of their top, the valence bands have maxima at a point near k = (0.33, 0.42, 0) (4 valleys). Here k is in the reciprocal axes of the conventional cell. Valleys with a barrier of under 15 meV between them count as one.", "The highest power factor is sought among the dopings of 10¹⁷ to 10²¹ per cm³ that give the coefficient the carriers' own sign, and leave the Fermi level within 0.5 eV of the gap. At 900 K it is still rising at one of those limits.", "The remaining notes are on the crystal's structure and ground state.", "Learned potentials relaxed some other structures of this formula and put them higher, and DFT didn't calculate them, so one may still be lower."]}, "run_times": {"this_property": ["r²SCAN+SOC single point with band energies, 8 runs (12 atoms, 75 k-points): from 7 s (bands at 6 k-points) to 32 s (bands at 125 k-points) on 16 vCPUs (Intel Xeon), summing to 2.3 min.", "Gaussian-process model of a hybrid's correction to the bands, 3 runs: 1 to 2 s each on 4 vCPUs (Intel Xeon), summing to 4 s.", "HSE06+SOC single point with band energies, 2 runs (12 atoms, 3×3×3 k-mesh, light settings): 66 s (bands at 12 k-points) and 76 s (bands at 18 k-points) on 16 vCPUs (Intel Xeon).", "BoltzTraP2, band interpolation and Boltzmann transport (12 atoms, 8 bands, 420 irreducible k-points): 5 s on 4 vCPUs (Intel Xeon).", "BoltzTraP2, band interpolation and search for valleys (12 atoms, 8 bands, 420 irreducible k-points): 2 s on 4 vCPUs (Intel Xeon).", "Together these used 76 vCPU-minutes."]}}